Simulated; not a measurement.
{"formula": "C6H10MnN8O", "space_group": "P-1", "property": "band gap", "method": {"name": "HSE06, without phonons or spin–orbit coupling", "program": "dft", "known_error": "In our tests on eight chalcogenides of divalent manganese, HSE06 missed the measured gap by 0.3 eV on average, and was about 1 eV too narrow in the one oxide."}, "notes": ["The least direct gap is taken within one spin.", "Coordinates of k are in the reciprocal axes of the conventional cell.", "The remaining notes are on the crystal's structure and ground state.", "r²SCAN makes azides too stable beside N₂. So an azide can seem stable though the real one would release energy by giving off N₂.", "r²SCAN+rVV10 can choose the wrong magnetic order, or give one to a crystal that really has none."], "structure": {"cell": {"a": 7.188, "b": 8.349, "c": 9.165, "alpha": 72.99, "beta": 72.64, "gamma": 88.92}, "sites": [["Mn", "1a", 0, 0, 0], ["Mn", "1e", 0.5, 0.5, 0], ["C", "2i", 0.0532, 0.6594, 0.5782], ["C", "2i", 0.077, 0.4158, 0.2694], ["C", "2i", 0.1701, 0.1496, 0.4726], ["C", "2i", 0.2546, 0.6037, 0.5244], ["C", "2i", 0.2929, 0.2179, 0.3176], ["C", "2i", 0.4087, 0.751, 0.4649], ["O", "2i", 0.1874, 0.9141, 0.1493], ["N", "2i", -0.0008, 0.2112, 0.5243], ["N", "2i", 0.1688, 0.8765, 0.8293], ["N", "2i", 0.1988, 0.2251, 0.8707], ["N", "2i", 0.223, 0.7409, 0.8638], ["N", "2i", 0.2498, 0.3553, 0.2185], ["N", "2i", 0.2785, 0.6056, 0.893], ["N", "2i", 0.3459, 0.2547, 0.8899], ["N", "2i", 0.4954, 0.2895, 0.9069], ["H", "2i", 0.0404, 0.5256, 0.1876], ["H", "2i", 0.1245, 0.8688, 0.2668], ["H", "2i", 0.2091, 0.0449, 0.5581], ["H", "2i", 0.2662, 0.5497, 0.4267], ["H", "2i", 0.2785, 0.5054, 0.6242], ["H", "2i", 0.2987, 0.8467, 0.1228], ["H", "2i", 0.3912, 0.8458, 0.36], ["H", "2i", 0.397, 0.8105, 0.5582], ["H", "2i", 0.4281, 0.1638, 0.2729], ["H", "2i", 0.4447, 0.291, 0.5688]], "relaxed_in": "r²SCAN+rVV10", "starting_structure": "a measured one from the Crystallography Open Database"}, "values": {"band_gap_eV": 2.39, "gap_type": "between opposite spins", "valence_top_at": "zone-boundary point k = (0, 0.5, 0.5)", "conduction_bottom_at": "zone-boundary point k = (0.5, 0, 0)", "least_direct_gap_eV": 2.57, "least_direct_gap_at": "zone-boundary point k = (0.5, −0.5, 0)"}, "ground_state": {"method": "r²SCAN+rVV10", "program": "dft", "energy_above_hull_meV_per_atom": 269, "band_gap_eV": 1.12, "magnetic_order": "ferrimagnetic"}, "notes_on_the_results": {"notes": ["The valence top is in the spin of the negative moments, and the conduction bottom in the other.", "The remaining notes are on the crystal's structure and ground state.", "Its volume ends 6% smaller than in the measured structure from which it began. The calculation leaves out thermal and zero-point expansion.", "Its opposed Mn moments are equal, as in an antiferromagnet, and it counts as ferrimagnetic only because no symmetry relates their sites."]}, "run_times": {"this_property": ["HSE06 single point with band energies (52 atoms, 18 k-points, bands at 7 k-points, spin-polarised): 77 s on 32 vCPUs (AMD EPYC)."]}}